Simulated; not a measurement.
{"guest": "H", "face": "CsCl-type RuSi(110)", "about": "H in place of Si, from the face inwards. That bears on whether it gathers at the face of a growing film of RuSi, or is buried in it. The face was cut from the crystal with a = 2.93 Å, with Ru and Si outermost.", "method": "Plane-wave PAW DFT in VASP 6.6.1, with its usual datasets at 450 eV. rev-vdW-DF2 made the structures, from the proposals of the learned potential PET-MAD. RPBE, BEEF-vdW and r²SCAN+rVV10 are single points on those, with all lengths scaled to each one's own lattice. The face is an ideal one, in a small cell with no other defect, and energies are electronic unless they say otherwise. The slab is Ru36Si36, 10.4 Å thick with its lowest 24 atoms held, in a cell of 0.73 nm² by 23.9 Å. Its k-mesh is 3×3 for structures and 4×4 shifted for energies, which are extrapolated from a Gaussian smearing of 0.2 eV, and have a dipole correction. The slab's runs have no spin, and each state was tested for a magnet from one start in rev-vdW-DF2. Against rev-vdW-DF2's, lengths are +0.6% in RPBE, +0.3% in BEEF-vdW, -0.6% in r²SCAN+rVV10. The guest is counted from ½ H2, in the gas, and the atom that it replaces from solid Si, which needn't be in equilibrium with this compound.", "search": "One Si atom was replaced in each of 3 of its planes. At each site, PET-MAD relaxed 32 starts up to 1.5 Å off the site, and DFT the lowest one or two that stayed within 2.4 Å of it and left the other atoms on theirs. Any structure in which whole planes of the film had slid was set aside, even if lower, since these values are for the unfaulted film. The guest may be lower between the atoms, on top of the face, or where a neighbour has filled the site, none of which is sought here, and nor is any barrier.", "known_errors": ["Our check against measurements, mostly quoted ones, had only lone atoms in pure metals, with no halogen and only two on a lattice site. It added the interstitials' zero-point energies. For the deepest H's energy against the enthalpy of solution in the bulk, in 14 cases (H), rev-vdW-DF2 was off by a mean 0.11 eV (24% of their mean size), and by 21% in the changes between them, which met our mark. The first figure is 42% in RPBE, 52% in BEEF-vdW and 23% in r²SCAN+rVV10. For the face's state against the deepest, beside the enthalpy of segregation, in 15 cases (C, S, Si and H), rev-vdW-DF2 was off by a mean 0.29 eV (23% of their mean size), and by 56% in the changes between them, which missed our mark. The first figure is 25% in RPBE, 25% in BEEF-vdW and 30% in r²SCAN+rVV10. Those on a lattice site were off by 0.70 eV (50%) and 0.75 eV (79%), against measurements that we had marked beforehand as weak.", "In random samples, the differences between a case's states and tops moved by a mean 0.01 eV (1% of their mean size) and at most 0.10 eV, in 174 cases, with two more k-points each way in rev-vdW-DF2. Lone atoms' formation energies then moved by a mean 0.01 eV (1% of their mean size) and at most 0.14 eV, in 171 cases. The Bader charges' grid wasn't tested.", "Our DFT code, a second code with its own datasets, differed on the energies between states and tops by a mean 0.02 eV (1% of their mean size) and at most 0.14 eV, in 122 cases, and in r²SCAN+rVV10 by a mean 0.02 eV (1% of their mean size) and at most 0.15 eV, in 122 cases. It didn't repeat the formation energies.", "On lattice sites, a larger slab moved those differences in rev-vdW-DF2 by a mean 0.11 eV (13% of their mean size) and at most 0.53 eV, in 18 cases, and the formation energies by a mean 0.09 eV (5% of their mean size) and at most 0.59 eV, in 20 cases.", "Between the atoms, a larger slab moved those differences in rev-vdW-DF2 by a mean 0.08 eV (4% of their mean size) and at most 0.37 eV, in 9 cases, and the formation energies by a mean 0.05 eV (4% of their mean size) and at most 0.20 eV, in 9 cases.", "With three times the starts, on the same potential, 1 of 119 states and 1 of 15 tops were new or over 0.05 eV lower."], "sites": [{"site_under_the_outermost_atoms_Å": 0.0, "the_guest_lies": "at the side of the vacancy, whose own cost these energies include", "formation_energy_eV": {"rev-vdW-DF2": 1.65, "RPBE": 1.59, "BEEF-vdW": 1.61, "r²SCAN+rVV10": 1.63, "range": "0.06 eV, 4% of their mean size", "signs": "agree"}, "energy_over_that_at_4.2_Å_eV": {"rev-vdW-DF2": -0.18, "RPBE": -0.21, "BEEF-vdW": -0.31, "r²SCAN+rVV10": -0.2, "range": "0.13 eV, 58% of their mean size", "signs": "agree"}, "in_rev-vdW-DF2": {"move_off_the_site_Å": 1.48, "height_over_the_clean_face's_outermost_atoms_Å": 0.56, "nearest_neighbours_Å": {"Ru": [1.81, 1.82]}, "bader_charge_e": -0.21, "largest_move_of_a_film_atom_Å": 0.13, "it_and_its_neighbours_Å": "H 0.00 0.00 0.56; Ru 0.25 1.64 -0.17; Ru 1.22 -1.13 -0.16"}}, {"site_under_the_outermost_atoms_Å": 2.1, "the_guest_lies": "at the side of the vacancy, whose own cost these energies include", "formation_energy_eV": {"rev-vdW-DF2": 1.97, "RPBE": 1.93, "BEEF-vdW": 2.05, "r²SCAN+rVV10": 1.95, "range": "0.12 eV, 6% of their mean size", "signs": "agree"}, "energy_over_that_at_4.2_Å_eV": {"rev-vdW-DF2": 0.14, "RPBE": 0.13, "BEEF-vdW": 0.12, "r²SCAN+rVV10": 0.12, "range": "0.02 eV, 16% of their mean size", "signs": "agree"}, "in_rev-vdW-DF2": {"move_off_the_site_Å": 0.86, "height_over_the_clean_face's_outermost_atoms_Å": -1.25, "nearest_neighbours_Å": {"Ru": [1.76, 1.76]}, "bader_charge_e": -0.09, "largest_move_of_a_film_atom_Å": 0.11, "it_and_its_neighbours_Å": "H 0.00 0.00 -1.25; Ru -0.47 1.36 -0.23; Ru 0.47 -1.36 -0.23"}}, {"site_under_the_outermost_atoms_Å": 4.2, "the_guest_lies": "at the side of the vacancy, whose own cost these energies include", "formation_energy_eV": {"rev-vdW-DF2": 1.83, "RPBE": 1.8, "BEEF-vdW": 1.93, "r²SCAN+rVV10": 1.82, "range": "0.13 eV, 7% of their mean size", "signs": "agree"}, "in_rev-vdW-DF2": {"move_off_the_site_Å": 0.96, "height_over_the_clean_face's_outermost_atoms_Å": -3.77, "nearest_neighbours_Å": {"Ru": [1.73, 1.81]}, "bader_charge_e": -0.09, "largest_move_of_a_film_atom_Å": 0.12, "it_and_its_neighbours_Å": "H 0.00 0.00 -3.77; Ru 0.24 0.84 -2.28; Ru -1.72 0.17 -4.28"}}], "run_times": ["rev-vdW-DF2 single points on a crystal at several volumes in VASP, 2 runs (2 atoms): 370 to 395 s each on 16 vCPUs (AMD EPYC).", "RPBE single points on a crystal at several volumes in VASP, 2 runs (2 atoms): 23 to 31 s each on 16 vCPUs (AMD EPYC).", "BEEF-vdW single points on a crystal at several volumes in VASP, 2 runs (2 atoms): 395 to 431 s each on 16 vCPUs (AMD EPYC).", "r²SCAN+rVV10 single points on a crystal at several volumes in VASP, 2 runs (2 atoms): 89 to 367 s each on 16 vCPUs (AMD EPYC).", "a search with the learned potential PET-MAD, 4 runs (72 atoms): 59 to 91 s each on 16 vCPUs (AMD EPYC).", "rev-vdW-DF2 relaxation of a slab in VASP, with the learned potential PET-MAD choosing the steps, 7 runs (72 atoms): 904 to 1,648 s each on 16 vCPUs (AMD EPYC, Intel Xeon).", "rev-vdW-DF2 single point on a slab in VASP, with Bader's charges by critic2, 4 runs (72 atoms): 643 to 807 s each on 16 vCPUs (AMD EPYC).", "RPBE, BEEF-vdW and r²SCAN+rVV10 single points on a slab in VASP, 4 runs (72 atoms): 1,914 to 3,912 s each on 16 vCPUs (AMD EPYC, Intel Xeon).", "rev-vdW-DF2 test for spin in VASP, 4 runs (72 atoms): 1,938 to 4,299 s each on 16 vCPUs (AMD EPYC).", "rev-vdW-DF2 relaxation of a molecule, and its single points in four functionals, in VASP (2 atoms): 132 s on 16 vCPUs (AMD EPYC)."]}